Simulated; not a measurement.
{"what": "Modifying a surface, as before an etch: added HCl, on hydroxylated anatase TiO₂(001), with 4.7 terminal OH per nm²", "coverage": "2 HCl molecules in the cell, which is 1.6 per nm², or 2/9 for each (1×1) cell of the unreconstructed face", "series": "The coverage changes, through 1, 2, 4, 6 and 8 in the cell.", "method": "Plane-wave PAW DFT in our DFT code, with a smooth cutoff centred on 570 eV, a Γ-centred 2×2 mesh, a dipole correction, and Gaussian smearing of 0.02 eV, extrapolated to zero. Slabs and gases were relaxed in r²SCAN+rVV10. RPBE, rev-vdW-DF2 and HSE06 are single points on the r²SCAN+rVV10 structures and lattice, and of those only rev-vdW-DF2 has dispersion. The cell keeps the untreated lattice, so a modified layer can be strained. Energies have no zero-point, thermal or spin–orbit terms, and none is a barrier. Each slab's energy had a search for lower electronic states, spin-polarised ones included (a lighter one in HSE06). Each gas is the lowest of a few shapes, in each functional's own lowest spin, which needn't be the measured ground state.", "starting_surface": "Ti₃₆H₁₂O₇₈, over 128.3 Å². The slab was cut from the bulk crystal, with 4 trilayers, of which the lowest 2 are held. Split water has opened every third row of its Ti–O–Ti bridges, at places that were sought with the learned potential PET-MAD and ranked in r²SCAN+rVV10. Its back has the same ending, which is held too. The spacing of the opened rows is this cell's, and the slab leaves out the real clean face's reconstruction. One OH in six gives no hydrogen bond.", "search": "Basin hopping with short anneals, on the learned potentials PET-MAD-XS and PET-MAD-S (1.6), which have no spin, tried 3,780 structures, with the added atoms on the surface, in its bonds and beneath it. The lowest structures with other added elements were also tried here, first on a learned potential. The surface's own atoms could move, but none was added or lost. A structure didn't count if a molecule had come off (but for a hydride that hydrogen bonds hold), if two like added atoms had bonded, if one lay among the held atoms, or if it stood over 6 Å above the starting top. DFT calculated 16 of them and relaxed 10, with PET-MAD-S choosing the optimiser's steps. The lowest in this cell needn't be the real surface's form, nor one that it can reach.", "known_errors": "This surface's values haven't been checked against measurements. On elemental metals, r²SCAN+rVV10 overbound 14 measured adatoms by a mean 12% of their bonds (0.41 eV), and RPBE erred by 5%. Against nine measured enthalpies of reactions among main-group gases, the bare electronic energies were off by a mean 2% (0.16 eV) in r²SCAN+rVV10, 8% in RPBE, 5% in rev-vdW-DF2 and 2% in HSE06. Against four of tungsten's fluorides, which also lack spin–orbit coupling, r²SCAN+rVV10 overbound by a mean 7% (0.9 eV). Removal energies haven't been checked against measurements, and aren't etch rates. They can jump by several eV between coverages, with how well the hole heals. Of about 1,600 whose remaining atoms another calculation also reached, a fifth were over 10% lower with the rest in its lowest known form. RPBE's removal energies can be far below the others'. In one test each on Si, TiN and HfO₂, relaxing the slabs in RPBE at its own volume raised them by 1, 5 and 19% (up to 0.65 eV), which closed under a fifth of that difference. A second search, twice as hard and from another seed, ended over 0.05 eV a cell above or below the first in 3 of 78 plain overlayers, and in 33 of 76 rebuilt layers. Those 33 differed by a median 3% of the mean reaction energy (0.04 eV), and four by over 10%. On the same structures and one k-point, VASP differed from our DFT code by a mean 0.7% in both 173 reaction energies (0.01 eV) and 100 removal energies (0.03 eV).", "lowest_structure_in_r²SCAN+rVV10": "The added atoms lie on the surface, and break none of its back bonds. Still whole: 0 of the 2 HCl. Formed, and still on the surface: 2 H₂O (2 bonded to an atom of the surface).", "reaction_energies_eV (negative is downhill)": [{"reaction": "HCl(g) → HCl(surface, split or whole)", "mean_from_the_starting_surface": {"r²SCAN+rVV10": -1.11, "RPBE": -0.33, "rev-vdW-DF2": -0.92, "HSE06": -0.73}, "methods_on_its_sign": "they agree", "mean_from_1_to_2_in_the_cell": {"r²SCAN+rVV10": -1.17, "RPBE": -0.36, "rev-vdW-DF2": -0.98, "HSE06": -0.82}}], "taking_off_an_atom": {"about": "The energy to take one atom of the surface into the gas, alone or with ligands from within 5 Å. PET-MAD-S ranked up to 12 unlike atoms that have enough within that reach, mostly with only their own and the nearest others, and DFT relaxed what the easiest of those left behind. That had no further search, so each value is an upper bound on its reaction's energy in this cell. A lone atom was taken from a modified site. Bonds and moves are net changes, since a like atom can drop into the hole. Only these products were tried.", "from_this_surface": [{"leaves_as": "H₂O(g)", "its_unpaired_electrons_in_r²SCAN+rVV10": 0, "energy_eV": {"r²SCAN+rVV10": 0.95, "RPBE": 0.29, "rev-vdW-DF2": 0.78, "HSE06": 0.64}, "methods_on_the_sign": "they agree", "bonds_cut": {"Ti–O": 2, "O–H": 1}, "its_ligands": "It had 1 of its 2 ligands, and took 1 from other atoms.", "atoms_tried": 12, "largest_move_of_the_rest_Å": 2.07}]}, "the_modified_layer": {"about": "All in r²SCAN+rVV10, as means over each group. For the surface's own atoms, two numbers are the values before and after the modification. Bonds are judged by distance. A back bond joins two of the starting surface's atoms, other than H and terminal groups, and counts as broken once it's 25% longer or another atom has gone into it. ICOHP (more negative for a stronger covalent bond, and not a bond energy) and the bond order ICOBI come from our DFT code's own, still provisional projection, and compare only between bonds of the same elements. Bader's charges are left out where their basins are in doubt. Löwdin's depend on the projection, and show only trends.", "added_atoms": [{"atoms": "2 Cl, bonded to 1 Ti", "height_over_those_Å": 2.38, "Bader_charge_e": -0.68, "Löwdin_charge_e": -0.47, "Cl–Ti": {"length_Å": 2.419, "range_Å": [2.36, 2.48], "ICOHP_eV": -3.16, "ICOBI": 0.6}}, {"atoms": "2 H, bonded to 1 O", "height_over_those_Å": 0.66, "Bader_charge_e": 0.62, "Löwdin_charge_e": 0.41, "H–O": {"length_Å": 0.974, "ICOHP_eV": -9.06, "ICOBI": 0.74}}], "lowest_and_highest_added_atom_over_the_starting_top_Å": [-0.89, 0.13], "mean_distance_to_the_nearest_like_added_atom_Å": {"H": 4.68, "Cl": 4.38}, "the_surface's_atoms": [{"atoms": "2 O, bonded to 1 H of the added atoms", "rise_Å": 0.12, "Bader_charge_e": [-1.13, -1.24], "change_of_Löwdin_charge_e": -0.05, "back_bonds_an_atom": {"before": 1.0, "kept": 1.0}, "kept_back_bonds": {"to": "Ti", "length_Å": [1.808, 2.079], "ICOHP_eV": [-6.21, -3.2], "ICOBI": [0.985, 0.46]}}, {"atoms": "2 Ti, bonded to 1 Cl of the added atoms", "rise_Å": 0.1, "Bader_charge_e": [2.31, 2.32], "change_of_Löwdin_charge_e": -0.03, "back_bonds_an_atom": {"before": 4.5, "kept": 4.5}, "kept_back_bonds": {"to": "O", "length_Å": [1.906, 1.984], "ICOHP_eV": [-4.72, -3.99], "ICOBI": [0.704, 0.6]}}], "broken_back_bonds_in_the_cell": 0}, "levels_eV": {"about": "The edges are the highest filled and lowest empty levels on the mesh, from the vacuum over the top face. The whole slab's are often states of its untreated back. They are a thin slab's, which may be surface states, and aren't the bulk's ionisation energy or electron affinity.", "edges": {"r²SCAN+rVV10": {"before": {"whole_slab": [-7.97, -5.15]}, "after": {"whole_slab": [-7.3, -5.0]}}, "HSE06": {"before": {"whole_slab": [-8.77, -4.8]}, "after": {"whole_slab": [-7.95, -4.63]}}}, "rise_of_the_vacuum_level_over_the_held_atoms'_potential": {"r²SCAN+rVV10": -0.15, "RPBE": -0.1, "rev-vdW-DF2": -0.14, "HSE06": -0.18}}, "other_structures": {"others_that_r²SCAN+rVV10_relaxed_to_within_0.01_to_0.2_eV_a_cell": 5, "some_with_other_sites_or_bonds (which needn't be the next lowest)": [{"r²SCAN+rVV10_energy_above_this_one_eV_a_cell": 0.15, "added_atoms": "2 Cl bonded to 1 Ti; 2 H bonded to 1 O. Broken bonds of the surface's own: 2."}]}, "structure": {"about": "Relaxed in r²SCAN+rVV10, in Cartesian Å, and without its 90 deepest atoms.", "cell": [[11.325, 0.0, 0.0], [0.0, 11.325, 0.0], [0.0, 0.0, 31.0]], "added": ["Cl 10.78 5.37 13.92", "Cl 11.21 9.73 13.89", "H 11.20 0.76 13.84", "H 11.06 7.50 12.90"], "others": ["H 11.16 2.35 14.12", "H 3.07 5.26 13.78", "H 8.69 5.08 13.50", "O 11.27 1.65 13.46", "O 7.78 4.99 13.14", "O 3.70 5.01 13.10", "H 7.55 3.98 13.07", "H 6.20 2.57 13.06", "H 3.89 3.46 13.03", "O 4.07 2.49 12.89", "O 7.15 2.62 12.83", "O 3.73 11.06 12.10", "O 7.62 11.09 12.05", "O 3.79 7.69 12.05", "O 7.55 7.68 11.99", "O 11.30 7.48 11.96", "O 0.07 3.71 11.68", "Ti 3.77 6.00 11.53", "Ti 11.32 9.58 11.53", "Ti 11.31 5.52 11.51", "O 11.32 11.32 11.49", "Ti 3.79 1.43 11.48", "Ti 7.53 6.01 11.44", "Ti 7.55 1.44 11.42", "Ti 0.01 1.90 11.37", "Ti 3.75 9.41 11.34", "Ti 7.57 9.42 11.30", "O 5.68 5.61 11.16", "O 1.90 5.69 11.09", "O 9.38 1.89 11.06", "O 9.39 5.60 11.05", "O 1.93 1.81 11.04", "O 1.86 9.36 11.03", "O 9.45 9.37 11.01", "O 5.66 9.42 11.00", "O 5.67 1.48 10.96"]}, "run_times": ["r²SCAN+rVV10 relaxation of the starting surface in our DFT code, with other functionals' single points (126 atoms): 705 s on 16 vCPUs (AMD EPYC).", "r²SCAN+rVV10 relaxations of a gas in our DFT code, with other functionals' single points, 2 runs (2 to 3 atoms): 291 to 800 s each on 8 vCPUs (AMD EPYC).", "r²SCAN+rVV10 relaxations with the treatment undone, in our DFT code (126 atoms): 147 s on 16 vCPUs (AMD EPYC).", "HSE06 single points in our DFT code, from r²SCAN+rVV10's states (126 atoms): 58 s on one H100.", "basin hopping on the learned potentials PET-MAD-XS and PET-MAD-S (1.6), 2 runs (130 atoms): 1,704 to 2,647 s each on 16 vCPUs (AMD EPYC).", "r²SCAN+rVV10 relaxations of a coverage's candidates in our DFT code, with other functionals' single points (130 atoms): 3,972 s on 16 vCPUs (Intel Xeon).", "relaxations with a learned potential, and not DFT (130 atoms): 3 s on one shared H100.", "r²SCAN+rVV10 relaxations of the surfaces that products leave behind, in our DFT code, with other functionals' single points (127 atoms): 1,844 s on 16 vCPUs (Intel Xeon).", "HSE06 single points in our DFT code, from r²SCAN+rVV10's states (130 atoms): 81 s on one H200."]}